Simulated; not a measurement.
{"material": "amorphous Ti₄₂Te₅₈ oxide", "nominal_atomic_percent": {"O": 66.67, "Te": 19.33, "Ti": 14.0}, "how_its_cells_were_made": "The learned potential PET-MAD-S 1.6 cooled 6 melts of about 100 atoms (starting temperature 2900 to 3200 K) at 64 to 71 K/ps, with its pressure corrected to DFT's, to 45% of their starting temperature, and then to 300 K in a few ps. VASP, in r²SCAN+rVV10 without spin, then relaxed each glass's atoms and volume at 0 K. Springs kept the hot anions from pairing. So fast a quench leaves more disorder than a real glass has, and the composition may really crystallise or unmix.", "cells": 6, "density": {"method": "The volume that VASP's r²SCAN+rVV10 gave after the learned potential's quench.", "known_error": "It was 4% from the measured density (root mean square) in 45 oxide glasses and dense films.", "g_per_cm3": 4.9}, "thermal_conductivity": {"method": "Calculated by the harmonic theory of Allen and Feldman, in r²SCAN+rVV10 without spin, by our plane-wave PAW DFT code. That relaxed each cell's atoms again at its volume, to 0.003 eV/Å, and found its force constants by perturbation theory, at 500 eV and Γ. They were interpolated to 4×4×4 wavevectors, with the long-ranged forces of the Born charges. A mode's diffusivity sums its couplings to the others by the heat flux, and we gave that sum's delta function a Gaussian's standard deviation of 1 to 1.1 meV, which is four spacings of the lower half of the modes. The modes have Bose–Einstein statistics, and the structure is frozen at every temperature. Anharmonicity, the long free paths of sound waves, any electrons' heat and a film's interfaces are left out.", "known_error": "It usually reads low, and it failed its check on films. For about 55 bulk oxide glasses at room temperature, it gave a median 0.8 of the measured value, and 0.65 to 1.1 for eight in ten. About a quarter of those were measured as diffusivities, which we multiplied by our own heat capacities. For 19 oxide and nitride films the median was 0.8 too, but that range was 0.5 to 1.6, and it predicted the changes between one laboratory's films no better than assuming none. In–Zn and In–Ga–Zn oxides read 0.45 to 0.75, and no oxide of Hf or Zr could be checked. Other temperatures are nearly unchecked, and the cold values can be much lower still, as Si₃N₄'s was at 100 K.", "numerical_tests": "In tests on three to fourteen oxide cells each, other k-points, a higher cutoff or HSE06 moved the value at 300 K by under 2%. Twice the atoms moved Al₂O₃'s by 2%, and SiO₂'s by −1 ± 8%. VASP's force constants, with our own sum, agreed within 3% in two cells.", "at_300_k_w_per_m_k": 0.657, "its_standard_error_over_the_cells": 0.01, "by_cell_at_300_k_w_per_m_k": {"1": 0.648, "2": 0.665, "3": 0.609, "4": 0.678, "5": 0.669, "6": 0.671}, "thermal_diffusivity_at_300_k_mm2_per_s": 0.297, "by_temperature_w_per_m_k": {"100 K": 0.336, "150 K": 0.457, "200 K": 0.545, "250 K": 0.61, "300 K": 0.657, "400 K": 0.717, "500 K": 0.751, "600 K": 0.772}}, "minimum_thermal_conductivity": {"method": "Cahill and Pohl's formula, for comparison, with the speeds of sound from Voigt's averages of VASP's r²SCAN+rVV10 elastic constants. For those a learned potential proposed how the ions follow a strain.", "known_error": "For about 75 oxides and nitrides, the value at 300 K was a median 1.0 times the measured one, and 0.7 to 1.6 for eight in ten. Such cells' Young's moduli average about a fifth under the measured ones, so the speeds are probably a tenth low.", "longitudinal_and_transverse_speeds_km_per_s": [3.88, 2.21], "at_300_k_w_per_m_k": 0.74, "at_high_temperature_w_per_m_k": 0.79}, "thermodynamics": {"method": "Our harmonic sums over the same r²SCAN+rVV10 modes of our DFT code, at constant volume.", "known_error": "They weren't checked against measurements. They leave out anharmonicity, expansion, the glass transition and the configurational entropy.", "heat_capacity_j_per_g_k": {"100 K": 0.198, "150 K": 0.29, "200 K": 0.36, "250 K": 0.412, "300 K": 0.451, "400 K": 0.501, "500 K": 0.53, "600 K": 0.547}, "vibrational_entropy_at_300_k_j_per_k_and_mole_of_atoms": 21.2, "zero_point_energy_mev_per_atom": 67.1}, "vibrations": {"method": "Our sums over the same harmonic r²SCAN+rVV10 modes and Allen–Feldman diffusivities of our DFT code, with the cells pooled. A participation ratio is 1 where all atoms share a mode's energy equally.", "known_error": "They weren't checked against measurements. In four cells of various glasses, VASP's wavenumbers agreed within about 5 cm⁻¹ (root mean square). So small a cell describes the lowest band poorly, and overstates a localised mode's participation ratio.", "columns": ["per cent of the modes", "their mean diffusivity in mm²/s", "per cent of the conductivity at 300 K", "their mean participation ratio at Γ", "per cent of the infrared intensity at Γ, by the Born charges of every cell"], "by_wavenumber_per_cm": {"0 to 50": [3.0, 0.617, 8.1, 0.19, 0.2], "50 to 100": [9.1, 0.391, 15.6, 0.25, 1.2], "100 to 150": [8.8, 0.312, 11.8, 0.34, 2.0], "150 to 200": [8.7, 0.294, 10.7, 0.43, 3.8], "200 to 250": [9.1, 0.294, 10.8, 0.43, 6.2], "250 to 300": [8.6, 0.283, 9.3, 0.41, 8.2], "300 to 350": [7.4, 0.277, 7.5, 0.39, 9.7], "350 to 400": [6.6, 0.245, 5.5, 0.34, 7.4], "400 to 450": [6.4, 0.216, 4.4, 0.29, 7.5], "450 to 500": [5.3, 0.215, 3.3, 0.25, 7.5], "500 to 550": [4.4, 0.215, 2.5, 0.23, 8.4], "550 to 600": [4.0, 0.22, 2.2, 0.22, 10.1], "600 to 650": [4.7, 0.237, 2.5, 0.21, 9.4], "650 to 700": [3.5, 0.252, 1.8, 0.21, 7.6], "700 to 750": [3.0, 0.306, 1.6, 0.21, 3.3], "750 to 800": [3.1, 0.281, 1.3, 0.2, 3.7], "800 to 850": [2.4, 0.241, 0.8, 0.15, 2.0], "850 to 900": [1.4, 0.14, 0.2, 0.1, 1.1], "900 to 950": [0.4, 0.061, 0.0, 0.06, 0.5], "950 to 1000": [0.1, 0.008, 0.0, 0.02, 0.1]}}, "dielectric_response": {"method": "Perturbation theory in r²SCAN+rVV10 by our DFT code, on a shifted 2×2×2 mesh, with the ions' part from the harmonic modes at Γ. One soft mode can dominate that part in a cell, so these are medians over every cell.", "known_error": "These weren't themselves checked against measurements. In 356 oxide cells both constants were a median 2% above those of a method in VASP, whose static constant erred by about 25% against measured oxides. That one was 1.6 to 1.8 times too high for five of nine films with much La or Zr, and only 0.4 to 0.6 of the four highest measured constants, those of Nb₂O₅, SrTa₂O₆, LaLuO₃ and a bismuth borate.", "electronic_dielectric_constant": 4.89, "static_dielectric_constant": 23.4, "mean_born_charges_e": {"O": -2.39, "Te": 4.41, "Ti": 5.27}}, "run_times": ["r²SCAN+rVV10 relaxation, perturbation theory with a field and Allen–Feldman sums in our DFT code, 6 runs (99 to 102 atoms): 552 to 736 s each on 16 vCPUs (AMD EPYC)."]}